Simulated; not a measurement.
{"formula": "Na2GaMoF8", "space_group": "Cmmm", "property": "magnetic ground state among collinear orders", "method": {"name": "r²SCAN+U (U = 2.7 eV on Mo)", "program": "dft", "known_error": "On oxides and halides with a U in our tests, it told rightly whether a magnet has a net moment or is an antiferromagnet in 158 of 184, missed measured ordered moments by 0.3 μB on average, and gave an order to 10 of 11 that really have none. Its competing phases and elements may have used any of our builds. Put on one zero, their energies agreed within 0.13 meV per atom in nine of ten, but about one magnetic run in fifty ended in another state."}, "notes": ["The moments are spins alone, and a site's is that within a sphere whose radius is about 0.4 of its atom's shortest bond. That holds only a third to three quarters of a 4d or 5d ion's spin.", "A label such as F2 counts that element's sites, in the structure's order.", "The gap in r²SCAN+U may be too narrow, but a U on Mo or W can also open a gap in a crystal that is really a metal."], "caution": "Some of these results are doubtful; see the notes after them.", "structure": {"cell": {"a": 6.929, "b": 7.147, "c": 6.398}, "sites": [["Na", "4k", 0, 0, 0.2415], ["Ga", "2b", 0.5, 0, 0], ["Mo", "2c", 0.5, 0, 0.5], ["F", "4g", 0.2363, 0, 0], ["F", "4h", 0.2088, 0, 0.5], ["F", "8n", 0, 0.3243, 0.2346]], "relaxed_in": "r²SCAN+U (U = 2.7 eV on Mo)", "starting_structure": "a calculated one from the Alexandria database"}, "values": {"magnetic_order": "ferromagnetic", "kind_of_order_is_decided_in_this_method": false, "net_moment_μB_per_formula_unit": 3.0, "magnetisation_T": 0.22, "site_moments_μB": {"Mo": 1.69, "F2": 0.05}, "list_of_orders": [{"order": "spins opposed in none of the Mo–Mo pairs at 4.98 Å and all at 6.40 Å", "energy_meV_per_magnetic_atom": -0.1}, {"order": "spins opposed in half of the Mo–Mo pairs at 4.98 Å and all at 6.40 Å", "energy_meV_per_magnetic_atom": 0.0}, {"order": "parallel spins", "energy_meV_per_magnetic_atom": 0}, {"order": "spins opposed in half of the Mo–Mo pairs at 4.98 Å and none at 6.40 Å", "energy_meV_per_magnetic_atom": 0.1}, {"order": "spins opposed in all of the Mo–Mo pairs at 4.98 Å and all at 6.40 Å", "energy_meV_per_magnetic_atom": 0.2}]}, "ground_state": {"method": "r²SCAN+U", "program": "dft", "energy_above_hull_meV_per_atom": 25}, "notes_on_the_results": {"notes": ["By their coarse meshes of k-points, the list's energies can be several meV off.", "The lowest orders that were compared lie within 1 meV per magnetic atom of each other, so in this method the crystal would order only below about 10 K, if at all, unless other pairs of spins couple more strongly.", "The magnetic order is undecided, since the lowest states are too close to rank with confidence. One of them has opposed spins and no net moment, and the values are for another.", "No state is clearly lower than this one, of those found from seven collinear starts. The list's distances and energies, per Mo, are from rougher runs with fewer k-points, on the structure relaxed from parallel spins. With the full k-points, and relaxed only where that promised a gain, the best other state lies 0.1 meV per Mo lower. That is so slight that parallel spins are shown by convention. The gap depends on the order: in r²SCAN+U and on the same k-points, another state, with opposed spins and no net moment, has a gap that is 0.11 eV wider. In the rougher runs, an opposed order at +0.2 meV per Mo has a gap in r²SCAN+U that is 0.17 eV wider than parallel spins'. The list leaves out further states, from +0.3 up."]}}